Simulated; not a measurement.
{"formula": "Cs2W3O9(TeO3)", "space_group": "P6_3", "property": "the elastic constants, and the bulk, shear and Young's moduli", "method": {"name": "small strains, starting from the crystal as relaxed in r²SCAN+rVV10", "program": "our DFT code", "run_in": "r²SCAN+rVV10", "as_run": ["Our DFT code strained the relaxed crystal, in r²SCAN+rVV10."], "by_quantity": ["bulk modulus: r²SCAN+rVV10, Hill's mean"], "in_general": "The cell is strained slightly along each independent direction, its atoms are relaxed, and the elastic constants are read from the stresses, in the ground state's own method and magnetic order. The moduli are Hill's means for a dense polycrystal at 0 K. They say how a perfect crystal gives at first, and nothing of when it yields or breaks. Our DFT code, VASP or ABINIT gives the forces and stresses, and our own scripts fit the constants to them. Outside our DFT code they also relax the atoms, and they correct VASP's stress for its cutoff."}, "notes": ["Our DFT code strained the relaxed crystal, in r²SCAN+rVV10."], "caution": "Some of these results are doubtful; see the notes after them.", "values": {"bulk_modulus_in_GPa": 64, "shear_modulus_in_GPa": 34, "Young's_modulus_in_GPa": 87}, "structure": {"cell": {"a": 7.319, "c": 12.295}, "sites": [["Cs", "2b", "1/3", "2/3", 0], ["Cs", "2b", "1/3", "2/3", 0.3557], ["W", "6c", 0.1474, 0.3385, 0.6631], ["Te", "2a", 0, 0, 0.4234], ["O", "6c", 0.0896, 0.5483, 0.6257], ["O", "6c", 0.1221, 0.2487, 0.1729], ["O", "6c", 0.1263, 0.8653, 0.4974], ["O", "6c", 0.1951, 0.3881, 0.8021]], "relaxed_in": "r²SCAN+rVV10", "starting_structure": "a measured one from the Crystallography Open Database"}, "notes_on_the_results": {"notes": ["Elastic constants in GPa (atoms relaxed under strains of about 1%, x along a and y in the plane of a and b): C₁₁ = 170, C₁₂ = 67.1, C₁₃ = 34.7, C₃₃ = 59.3, C₄₄ = 24.3.", "A polycrystal, by Hill's mean: bulk modulus 64.2 GPa, shear modulus 34.4 GPa, Young's modulus 87.5 GPa, Poisson's ratio 0.27. The crystal is so anisotropic that the mean is only a rough guide, since Reuss's and Voigt's bounds put the bulk modulus between 53.7 and 74.6 GPa."]}, "run_times": {"this_calculation": ["Our DFT code, r²SCAN+rVV10 relaxation in a fixed cell for the elastic constants, 5 runs (36 atoms, 48 k-points): from 28 s (4 steps) to 3.1 min (8 steps) on 16 vCPUs, summing to 6.5 min."]}}